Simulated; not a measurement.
{"material": "amorphous Ga₀.₇Ti₀.₃O₁.₆₅ on Ge", "family": "amorphous insulators on silicon, germanium and other cubic channels", "design": {"channel": "Ge", "host": "Ga", "guest": "Ti", "share": 0.3, "nitrogen": 0}, "what": "one periodic stack of amorphous Ga₀.₇Ti₀.₃O₁.₆₅ and Ge(001), with two interfaces", "formula": "Ga38Ti16Ge88O105", "method": "A stack is periodic, with two abrupt interfaces on Ge(001), and has no native oxide, interlayer, hydrogen or fixed charge. The insulator has just enough extra anions to take the electrons of the faces' cut bonds. The insulator was melted and quenched between the faces by the learned potential PET-MAD, with every mass set to 25 u, under restraints that keep the channel whole, its back bonds free of anions, the anions apart and the film unpolarised. Then r²SCAN relaxed it for up to about eight steps at one k-point, with the channel's inner planes held, and lined up the two sides by the potentials at their atoms. The insulator's edges are medians over 6 cells of the glass alone, which PET-MAD quenched and r²SCAN relaxed. They are from PBE0 with 1/ε∞ of exact exchange, in one snapshot of PET-MAD's zero-point and 300 K vibrations. The channel's edges are HSE06's at r²SCAN's lattice, with the valence edge raised as spin–orbit coupling raises r²SCAN's. The code is our DFT code, but for the channel's lattice and spin–orbit shift and the glass's ε∞, which are VASP's.", "check_against_measurements": {"summary": "This method failed its check, against internal photoemission from one group on 12 channels and photoemission from seven groups on silicon. Between channels, a change in the insulator's conduction edge over the channel's valence edge was 0.68 eV off (root mean square), where 0.5 was allowed and predicting no change gives 0.70. A change of insulator was 0.69 eV off for electrons, against 0.64, and 0.87 for holes, against 0.92. Without silica, both were about twice as far off as predicting no change. Against internal photoemission, the conduction edges of insulators other than silica lay 0.5 eV too low on silicon, on average, and 0.5 eV too high on germanium. Barriers for holes were 0.7 eV too high on average, and Al₂O₃'s and HfO₂'s on silicon 0.9 to 2.3 eV too high. Nine of the alloy channels weren't compared, SiGe among them. The channel's gap, which the barrier for electrons subtracts, is unchecked, as are the density, the permittivity and the bonds.", "properties": {}}, "caveats": ["The potential feels no long-range field, and it sets where the ions near the interface end up, and so the interface's dipole. Melting eight pairs again in r²SCAN moved their mean barriers by up to 0.7 eV, and the standard errors leave that out.", "A stack has a gap if r²SCAN gives it over 0.3 eV at its one k-point. The others are averaged in, and the mean is unsound if they are the majority.", "By our own rule, a cell is partly crystallised if its cations' strongest Bragg peak is over half a perfect crystal's. Glassy ones have 0.15 to 0.4 of it, and some lie between.", "The hybrid's gaps of these glasses can miss those of real films by about 2 eV either way. Silica's is 9.9 eV against a measured 8.9 (Afanas'ev and Stesmans, 2000)."], "this_stack": {"electron_barrier_ev": 1.458, "hole_barrier_ev": 3.15, "r2scan_gap_at_one_k_point_ev": 0.89}, "mean_of_all_stacks": {"electron_barrier_ev": 1.002, "hole_barrier_ev": 3.605, "percent_with_a_gap": 100.0}, "partly_crystallised": false, "strongest_bragg_peak_of_the_cations": 0.191, "mean_atom_of_the_channel_faces": {"bonds_to_insulator_anions": 2.0, "bonds_to_insulator_cations": 0.0, "bonds_along_the_face": 0.0, "share_with_under_four_bonds": 0.0}, "largest_force_left_ev_angstrom": 0.059, "quench_ps": 14.4, "structure_from_learned_potential": {"lattice_angstrom": [[11.361, 0.0, 0.0], [0.0, 11.361, 0.0], [0.0, 0.0, 33.172]], "sites_fractional": [["Ge", 0.9866, 0.9767, 0.4297], ["Ge", 0.2736, 0.2722, 0.4335], ["Ge", 0.9887, 0.4815, 0.4361], ["Ge", 0.2875, 0.7566, 0.426], ["Ge", 0.4897, 0.981, 0.424], ["Ge", 0.7747, 0.2748, 0.4304], ["Ge", 0.4885, 0.4804, 0.4291], ["Ge", 0.7805, 0.7665, 0.4272], ["Ge", 0.1281, 0.3764, 0.3903], ["Ge", 0.3734, 0.1293, 0.3872], ["Ge", 0.1324, 0.8695, 0.3882], ["Ge", 0.3896, 0.6211, 0.3828], ["Ge", 0.6325, 0.3762, 0.3866], ["Ge", 0.8821, 0.1276, 0.3888], ["Ge", 0.6367, 0.8732, 0.3846], ["Ge", 0.8866, 0.619, 0.3877], ["Ge", 0.0051, 0.2518, 0.345], ["Ge", 0.2496, 0.0008, 0.3443], ["Ge", 0.0049, 0.7489, 0.3441], ["Ge", 0.2496, 0.5003, 0.3442], ["Ge", 0.5036, 0.251, 0.3441], ["Ge", 0.7555, 0.007, 0.3437], ["Ge", 0.5073, 0.7525, 0.3418], ["Ge", 0.7525, 0.5037, 0.3438], ["Ge", 0.125, 0.125, 0.2997], ["Ge", 0.375, 0.375, 0.2997], ["Ge", 0.125, 0.625, 0.2997], ["Ge", 0.375, 0.875, 0.2997], ["Ge", 0.625, 0.125, 0.2997], ["Ge", 0.875, 0.375, 0.2997], ["Ge", 0.625, 0.625, 0.2997], ["Ge", 0.875, 0.875, 0.2997], ["Ge", 0.0, 0.0, 0.2569], ["Ge", 0.25, 0.25, 0.2569], ["Ge", 0.0, 0.5, 0.2569], ["Ge", 0.25, 0.75, 0.2569], ["Ge", 0.5, 0.0, 0.2569], ["Ge", 0.75, 0.25, 0.2569], ["Ge", 0.5, 0.5, 0.2569], ["Ge", 0.75, 0.75, 0.2569], ["Ge", 0.125, 0.375, 0.214], ["Ge", 0.375, 0.125, 0.214], ["Ge", 0.125, 0.875, 0.214], ["Ge", 0.375, 0.625, 0.214], ["Ge", 0.625, 0.375, 0.214], ["Ge", 0.875, 0.125, 0.214], ["Ge", 0.625, 0.875, 0.214], ["Ge", 0.875, 0.625, 0.214], ["Ge", 0.0, 0.25, 0.1712], ["Ge", 0.25, 0.0, 0.1712], ["Ge", 0.0, 0.75, 0.1712], ["Ge", 0.25, 0.5, 0.1712], ["Ge", 0.5, 0.25, 0.1712], ["Ge", 0.75, 0.0, 0.1712], ["Ge", 0.5, 0.75, 0.1712], ["Ge", 0.75, 0.5, 0.1712], ["Ge", 0.125, 0.125, 0.1284], ["Ge", 0.375, 0.375, 0.1284], ["Ge", 0.125, 0.625, 0.1284], ["Ge", 0.375, 0.875, 0.1284], ["Ge", 0.625, 0.125, 0.1284], ["Ge", 0.875, 0.375, 0.1284], ["Ge", 0.625, 0.625, 0.1284], ["Ge", 0.875, 0.875, 0.1284], ["Ge", 0.0042, 0.993, 0.0897], ["Ge", 0.2511, 0.2497, 0.0857], ["Ge", 0.0037, 0.4964, 0.0831], ["Ge", 0.2582, 0.7435, 0.0831], ["Ge", 0.4994, 0.9985, 0.0837], ["Ge", 0.7481, 0.252, 0.0857], ["Ge", 0.4989, 0.5046, 0.0847], ["Ge", 0.7545, 0.7439, 0.0839], ["Ge", 0.1391, 0.3782, 0.0404], ["Ge", 0.3681, 0.1216, 0.0422], ["Ge", 0.1259, 0.8733, 0.0464], ["Ge", 0.3873, 0.6271, 0.0357], ["Ge", 0.6185, 0.3738, 0.0438], ["Ge", 0.8835, 0.122, 0.0505], ["Ge", 0.6262, 0.8706, 0.042], ["Ge", 0.8724, 0.6096, 0.0385], ["Ge", 0.0236, 0.223, 0.0089], ["Ge", 0.2215, 0.0133, 0.0013], ["Ge", 0.9905, 0.7608, 0.0043], ["Ge", 0.2831, 0.4781, 0.9933], ["Ge", 0.4813, 0.261, 0.002], ["Ge", 0.7717, 0.9919, 0.0065], ["Ge", 0.5398, 0.7368, 0.991], ["Ge", 0.723, 0.499, 0.9955], ["Ga", 0.1504, 0.6382, 0.5017], ["O", 0.0415, 0.9643, 0.7534], ["Ga", 0.5693, 0.8354, 0.8062], ["O", 0.4729, 0.7546, 0.675], ["O", 0.0146, 0.8973, 0.822], ["Ga", 0.7101, 0.2641, 0.7626], ["O", 0.8638, 0.6681, 0.8176], ["O", 0.5991, 0.373, 0.7398], ["O", 0.8351, 0.5632, 0.6054], ["Ga", 0.2562, 0.4149, 0.7333], ["Ti", 0.2517, 0.7072, 0.5922], ["Ga", 0.7999, 0.9045, 0.7401], ["Ga", 0.5708, 0.6061, 0.857], ["O", 0.0394, 0.7504, 0.9537], ["Ga", 0.6312, 0.8503, 0.9025], ["O", 0.1998, 0.8063, 0.7572], ["O", 0.6101, 0.5801, 0.8033], ["O", 0.617, 0.0093, 0.8902], ["O", 0.6471, 0.8705, 0.6054], ["O", 0.7232, 0.7095, 0.4719], ["Ga", 0.994, 0.3338, 0.7717], ["O", 0.9308, 0.3603, 0.7201], ["O", 0.6218, 0.385, 0.581], ["O", 0.3252, 0.8715, 0.8277], ["O", 0.2712, 0.6628, 0.467], ["O", 0.0646, 0.1874, 0.7832], ["Ga", 0.1958, 0.1436, 0.7522], ["O", 0.9888, 0.5944, 0.6763], ["O", 0.2503, 0.016, 0.7205], ["Ga", 0.7477, 0.6419, 0.7812], ["Ti", 0.1224, 0.2386, 0.6604], ["Ti", 0.3708, 0.063, 0.6835], ["O", 0.6399, 0.6421, 0.5555], ["Ti", 0.0503, 0.7978, 0.7811], ["O", 0.6588, 0.9335, 0.7071], ["O", 0.639, 0.2376, 0.8875], ["Ti", 0.6001, 0.0388, 0.5943], ["O", 0.794, 0.8012, 0.9023], ["O", 0.4168, 0.4302, 0.7993], ["Ti", 0.3187, 0.9078, 0.7637], ["Ga", 0.8668, 0.6691, 0.7024], ["O", 0.5131, 0.1719, 0.6069], ["Ga", 0.3683, 0.4694, 0.8517], ["O", 0.2841, 0.9901, 0.5071], ["O", 0.1313, 0.6738, 0.8144], ["O", 0.1016, 0.7906, 0.5093], ["O", 0.4676, 0.956, 0.5617], ["O", 0.5664, 0.1667, 0.9719], ["Ti", 0.7683, 0.8894, 0.6483], ["O", 0.7515, 0.7497, 0.6769], ["Ga", 0.1029, 0.6124, 0.9279], ["Ga", 0.8456, 0.6557, 0.872], ["Ga", 0.0502, 0.1137, 0.894], ["O", 0.0423, 0.5366, 0.4816], ["Ga", 0.6034, 0.1435, 0.5047], ["O", 0.3962, 0.6299, 0.8351], ["O", 0.2185, 0.4853, 0.867], ["O", 0.7482, 0.4192, 0.9503], ["O", 0.8757, 0.9591, 0.6924], ["Ti", 0.4915, 0.3006, 0.5761], ["O", 0.578, 0.5337, 0.651], ["O", 0.4105, 0.9784, 0.6403], ["O", 0.4965, 0.1498, 0.7011], ["O", 0.2281, 0.2277, 0.4812], ["O", 0.7543, 0.1879, 0.7146], ["O", 0.4144, 0.134, 0.8579], ["Ga", 0.3097, 0.1574, 0.5211], ["Ga", 0.2346, 0.4712, 0.5964], ["Ga", 0.7054, 0.4783, 0.6159], ["O", 0.8784, 0.3774, 0.4507], ["Ga", 0.9101, 0.2875, 0.8469], ["Ti", 0.1198, 0.9421, 0.5172], ["O", 0.9455, 0.1264, 0.8501], ["O", 0.118, 0.1215, 0.9829], ["O", 0.7674, 0.0267, 0.9524], ["O", 0.3875, 0.3661, 0.9769], ["O", 0.9967, 0.6, 0.8833], ["Ga", 0.4288, 0.9166, 0.5064], ["O", 0.2633, 0.1651, 0.6566], ["O", 0.1888, 0.0303, 0.8837], ["O", 0.1104, 0.4562, 0.7544], ["O", 0.8241, 0.0166, 0.7801], ["Ga", 0.4681, 0.3048, 0.7682], ["O", 0.394, 0.8663, 0.4451], ["O", 0.8389, 0.2854, 0.7939], ["Ga", 0.3311, 0.001, 0.5929], ["O", 0.032, 0.268, 0.9061], ["O", 0.5654, 0.6211, 0.7295], ["O", 0.7018, 0.0563, 0.6403], ["O", 0.7113, 0.5706, 0.8843], ["O", 0.0826, 0.7091, 0.607], ["Ti", 0.5464, 0.801, 0.7177], ["Ga", 0.3004, 0.0262, 0.8448], ["Ti", 0.0501, 0.8797, 0.607], ["O", 0.8321, 0.3687, 0.8848], ["O", 0.893, 0.8623, 0.618], ["O", 0.0986, 0.9518, 0.6516], ["O", 0.9218, 0.7688, 0.7439], ["O", 0.4248, 0.712, 0.5947], ["O", 0.5401, 0.5313, 0.4758], ["Ga", 0.672, 0.4056, 0.8974], ["Ga", 0.2648, 0.7279, 0.8449], ["O", 0.5826, 0.2189, 0.7964], ["Ga", 0.8477, 0.2812, 0.6793], ["Ga", 0.1614, 0.8909, 0.9184], ["O", 0.0822, 0.1597, 0.7065], ["O", 0.6992, 0.2169, 0.4709], ["O", 0.3607, 0.3848, 0.5864], ["Ga", 0.0847, 0.5335, 0.8403], ["O", 0.2233, 0.599, 0.552], ["Ga", 0.5558, 0.7787, 0.5726], ["O", 0.8753, 0.8714, 0.9902], ["O", 0.1967, 0.7485, 0.8954], ["O", 0.8766, 0.8759, 0.4458], ["Ga", 0.6488, 0.1262, 0.928], ["Ga", 0.0415, 0.4667, 0.7028], ["O", 0.0083, 0.4006, 0.8234], ["Ga", 0.9872, 0.5724, 0.6169], ["O", 0.0124, 0.9729, 0.9209], ["O", 0.3556, 0.5364, 0.733], ["O", 0.3153, 0.2691, 0.7481], ["O", 0.1727, 0.3832, 0.6834], ["O", 0.5133, 0.4659, 0.8807], ["O", 0.0067, 0.4898, 0.953], ["O", 0.5281, 0.0198, 0.4759], ["O", 0.785, 0.5603, 0.7337], ["O", 0.0395, 0.9755, 0.5624], ["O", 0.7436, 0.3988, 0.6656], ["Ga", 0.6493, 0.4928, 0.7031], ["O", 0.6334, 0.6167, 0.9782], ["O", 0.4536, 0.7655, 0.7718], ["Ti", 0.9681, 0.0408, 0.7983], ["O", 0.5049, 0.7778, 0.5151], ["O", 0.0846, 0.4454, 0.6083], ["O", 0.538, 0.8135, 0.9452], ["O", 0.2761, 0.0555, 0.7914], ["O", 0.0476, 0.0202, 0.4758], ["O", 0.2876, 0.5914, 0.6338], ["O", 0.2662, 0.1338, 0.5725], ["O", 0.9649, 0.2379, 0.6451], ["O", 0.3853, 0.3751, 0.4455], ["O", 0.2609, 0.9292, 0.9597], ["Ga", 0.4492, 0.6268, 0.6431], ["Ga", 0.641, 0.0911, 0.6909], ["Ti", 0.6064, 0.6531, 0.5035], ["O", 0.24, 0.564, 0.9531], ["Ti", 0.4599, 0.5905, 0.7708], ["Ti", 0.5617, 0.1166, 0.8444], ["O", 0.689, 0.7974, 0.7682], ["O", 0.9098, 0.2665, 0.9763], ["O", 0.2328, 0.8673, 0.5852], ["O", 0.4679, 0.2213, 0.5241], ["Ga", 0.0336, 0.9994, 0.6988], ["O", 0.4397, 0.9272, 0.7255], ["Ga", 0.8776, 0.9015, 0.9338], ["O", 0.585, 0.771, 0.8568], ["O", 0.5568, 0.9907, 0.8122], ["O", 0.6724, 0.084, 0.5498], ["Ti", 0.9281, 0.3689, 0.9341]]}, "structure_after_r2scan": {"lattice_angstrom": [[11.361, 0.0, 0.0], [0.0, 11.361, 0.0], [0.0, 0.0, 33.172]], "sites_fractional": [["Ge", 0.9826, 0.9784, 0.4307], ["Ge", 0.2716, 0.2755, 0.4278], ["Ge", 0.9815, 0.4815, 0.4323], ["Ge", 0.2823, 0.7572, 0.4241], ["Ge", 0.4884, 0.9802, 0.4205], ["Ge", 0.7686, 0.2744, 0.429], ["Ge", 0.4851, 0.4823, 0.4265], ["Ge", 0.7749, 0.7673, 0.4281], ["Ge", 0.1243, 0.3786, 0.3878], ["Ge", 0.3724, 0.1288, 0.3851], ["Ge", 0.1278, 0.8728, 0.3888], ["Ge", 0.384, 0.6218, 0.3816], ["Ge", 0.6302, 0.3776, 0.3854], ["Ge", 0.8797, 0.1271, 0.3892], ["Ge", 0.6362, 0.8722, 0.3837], ["Ge", 0.8801, 0.6221, 0.3873], ["Ge", 0.0024, 0.2503, 0.3439], ["Ge", 0.2476, 0.9992, 0.3433], ["Ge", 0.0033, 0.7495, 0.3437], ["Ge", 0.2482, 0.4999, 0.3424], ["Ge", 0.5034, 0.251, 0.3428], ["Ge", 0.7557, 0.0061, 0.3429], ["Ge", 0.5057, 0.7514, 0.341], ["Ge", 0.7515, 0.5038, 0.3426], ["Ge", 0.125, 0.125, 0.2997], ["Ge", 0.375, 0.375, 0.2997], ["Ge", 0.125, 0.625, 0.2997], ["Ge", 0.375, 0.875, 0.2997], ["Ge", 0.625, 0.125, 0.2997], ["Ge", 0.875, 0.375, 0.2997], ["Ge", 0.625, 0.625, 0.2997], ["Ge", 0.875, 0.875, 0.2997], ["Ge", 0.0, 0.0, 0.2569], ["Ge", 0.25, 0.25, 0.2569], ["Ge", 0.0, 0.5, 0.2569], ["Ge", 0.25, 0.75, 0.2569], ["Ge", 0.5, 0.0, 0.2569], ["Ge", 0.75, 0.25, 0.2569], ["Ge", 0.5, 0.5, 0.2569], ["Ge", 0.75, 0.75, 0.2569], ["Ge", 0.125, 0.375, 0.214], ["Ge", 0.375, 0.125, 0.214], ["Ge", 0.125, 0.875, 0.214], ["Ge", 0.375, 0.625, 0.214], ["Ge", 0.625, 0.375, 0.214], ["Ge", 0.875, 0.125, 0.214], ["Ge", 0.625, 0.875, 0.214], ["Ge", 0.875, 0.625, 0.214], ["Ge", 0.0, 0.25, 0.1712], ["Ge", 0.25, 0.0, 0.1712], ["Ge", 0.0, 0.75, 0.1712], ["Ge", 0.25, 0.5, 0.1712], ["Ge", 0.5, 0.25, 0.1712], ["Ge", 0.75, 0.0, 0.1712], ["Ge", 0.5, 0.75, 0.1712], ["Ge", 0.75, 0.5, 0.1712], ["Ge", 0.125, 0.125, 0.1284], ["Ge", 0.375, 0.375, 0.1284], ["Ge", 0.125, 0.625, 0.1284], ["Ge", 0.375, 0.875, 0.1284], ["Ge", 0.625, 0.125, 0.1284], ["Ge", 0.875, 0.375, 0.1284], ["Ge", 0.625, 0.625, 0.1284], ["Ge", 0.875, 0.875, 0.1284], ["Ge", 0.9994, 0.9964, 0.089], ["Ge", 0.2465, 0.2524, 0.0854], ["Ge", 0.0005, 0.4999, 0.0831], ["Ge", 0.2519, 0.7487, 0.0832], ["Ge", 0.4944, 0.0024, 0.0841], ["Ge", 0.7453, 0.2536, 0.0862], ["Ge", 0.495, 0.5085, 0.0851], ["Ge", 0.7519, 0.7471, 0.0836], ["Ge", 0.1334, 0.3819, 0.0397], ["Ge", 0.3597, 0.1222, 0.0413], ["Ge", 0.1183, 0.8765, 0.0444], ["Ge", 0.3784, 0.6305, 0.0361], ["Ge", 0.6141, 0.3761, 0.0445], ["Ge", 0.8775, 0.1246, 0.049], ["Ge", 0.6202, 0.8747, 0.0422], ["Ge", 0.8692, 0.6133, 0.0371], ["Ge", 0.0152, 0.2294, 0.0081], ["Ge", 0.2094, 0.0182, 0.9988], ["Ge", 0.9839, 0.7647, 0.0009], ["Ge", 0.2759, 0.4849, 0.9926], ["Ge", 0.4711, 0.2681, 0.0041], ["Ge", 0.7648, 0.9928, 0.006], ["Ge", 0.5295, 0.7406, 0.9926], ["Ge", 0.7131, 0.505, 0.9966], ["Ga", 0.1371, 0.6458, 0.4977], ["O", 0.0162, 0.9788, 0.7462], ["Ga", 0.5293, 0.8433, 0.805], ["O", 0.4272, 0.7664, 0.6762], ["O", 0.9927, 0.9089, 0.8151], ["Ga", 0.6715, 0.2746, 0.763], ["O", 0.8248, 0.6617, 0.8164], ["O", 0.559, 0.384, 0.7403], ["O", 0.8101, 0.5514, 0.6019], ["Ga", 0.215, 0.4291, 0.7348], ["Ti", 0.2188, 0.7053, 0.5893], ["Ga", 0.7646, 0.9125, 0.7376], ["Ga", 0.5371, 0.6109, 0.8565], ["O", 0.0378, 0.7518, 0.9511], ["Ga", 0.5983, 0.8557, 0.9014], ["O", 0.1752, 0.8181, 0.7493], ["O", 0.5745, 0.5808, 0.8028], ["O", 0.5857, 0.016, 0.8914], ["O", 0.6127, 0.876, 0.6036], ["O", 0.7184, 0.7116, 0.4738], ["Ga", 0.9523, 0.3439, 0.7721], ["O", 0.891, 0.3688, 0.7202], ["O", 0.5868, 0.3854, 0.5801], ["O", 0.2973, 0.8837, 0.8215], ["O", 0.2672, 0.6699, 0.467], ["O", 0.0284, 0.1983, 0.7777], ["Ga", 0.1602, 0.1561, 0.7462], ["O", 0.9497, 0.6015, 0.6744], ["O", 0.2376, 0.0395, 0.714], ["Ga", 0.7088, 0.6466, 0.7798], ["Ti", 0.0762, 0.2729, 0.6544], ["Ti", 0.3211, 0.1032, 0.6706], ["O", 0.6154, 0.6367, 0.5579], ["Ti", 0.0272, 0.8151, 0.7725], ["O", 0.6262, 0.9408, 0.704], ["O", 0.6071, 0.2453, 0.8887], ["Ti", 0.5689, 0.0428, 0.5904], ["O", 0.7615, 0.807, 0.9], ["O", 0.3693, 0.4355, 0.8011], ["Ti", 0.2881, 0.9269, 0.7591], ["Ga", 0.8282, 0.6791, 0.7003], ["O", 0.4675, 0.168, 0.6012], ["Ga", 0.3272, 0.4851, 0.8536], ["O", 0.275, 0.9822, 0.4958], ["O", 0.0988, 0.6881, 0.8084], ["O", 0.0921, 0.7983, 0.5066], ["O", 0.4409, 0.9569, 0.5577], ["O", 0.5577, 0.1734, 0.9745], ["Ti", 0.7314, 0.8966, 0.6472], ["O", 0.7092, 0.7563, 0.6756], ["Ga", 0.0988, 0.6087, 0.9198], ["Ga", 0.8106, 0.6613, 0.871], ["Ga", 0.0201, 0.1098, 0.8894], ["O", 0.0323, 0.5427, 0.4773], ["Ga", 0.5873, 0.1468, 0.5008], ["O", 0.3598, 0.638, 0.8325], ["O", 0.174, 0.5148, 0.8682], ["O", 0.7325, 0.4267, 0.9504], ["O", 0.8392, 0.9693, 0.6888], ["Ti", 0.4605, 0.2994, 0.5702], ["O", 0.5445, 0.5489, 0.6484], ["O", 0.3539, 0.9871, 0.6369], ["O", 0.4566, 0.1631, 0.6913], ["O", 0.214, 0.2296, 0.4737], ["O", 0.7097, 0.198, 0.7139], ["O", 0.3815, 0.1392, 0.8555], ["Ga", 0.2899, 0.1456, 0.5114], ["Ga", 0.2083, 0.4685, 0.5925], ["Ga", 0.6678, 0.4887, 0.613], ["O", 0.8728, 0.3779, 0.4481], ["Ga", 0.8857, 0.2906, 0.848], ["Ti", 0.1083, 0.9488, 0.5192], ["O", 0.915, 0.1263, 0.8456], ["O", 0.1068, 0.1279, 0.9813], ["O", 0.7465, 0.0292, 0.9521], ["O", 0.3814, 0.3726, 0.9774], ["O", 0.9649, 0.6203, 0.8807], ["Ga", 0.4182, 0.912, 0.5005], ["O", 0.2169, 0.2029, 0.6432], ["O", 0.159, 0.0299, 0.8805], ["O", 0.0686, 0.4725, 0.7562], ["O", 0.7956, 0.0254, 0.7758], ["Ga", 0.428, 0.3162, 0.7695], ["O", 0.3992, 0.8595, 0.4405], ["O", 0.8015, 0.2941, 0.7945], ["Ga", 0.2994, 0.994, 0.5858], ["O", 0.9949, 0.2657, 0.8993], ["O", 0.5309, 0.6265, 0.7282], ["O", 0.6633, 0.0631, 0.6379], ["O", 0.6762, 0.5756, 0.8845], ["O", 0.0522, 0.7023, 0.6047], ["Ti", 0.514, 0.8044, 0.7176], ["Ga", 0.2664, 0.0351, 0.8407], ["Ti", 0.011, 0.8742, 0.6044], ["O", 0.8023, 0.3758, 0.8836], ["O", 0.8558, 0.8568, 0.6175], ["O", 0.0634, 0.9531, 0.6473], ["O", 0.8884, 0.7807, 0.7404], ["O", 0.393, 0.7208, 0.5933], ["O", 0.5348, 0.5358, 0.4737], ["Ga", 0.6455, 0.4121, 0.8978], ["Ga", 0.232, 0.7412, 0.839], ["O", 0.5436, 0.2276, 0.796], ["Ga", 0.804, 0.2929, 0.6795], ["Ga", 0.1327, 0.8883, 0.9183], ["O", 0.0533, 0.1715, 0.6993], ["O", 0.6875, 0.2271, 0.4705], ["O", 0.3237, 0.3739, 0.5774], ["Ga", 0.04, 0.5539, 0.8358], ["O", 0.1958, 0.595, 0.5497], ["Ga", 0.5292, 0.7759, 0.5711], ["O", 0.8622, 0.8701, 0.987], ["O", 0.177, 0.7549, 0.8909], ["O", 0.8704, 0.8786, 0.4454], ["Ga", 0.6247, 0.1306, 0.9285], ["Ga", 0.9982, 0.4816, 0.7056], ["O", 0.9786, 0.4078, 0.8234], ["Ga", 0.9592, 0.5656, 0.6162], ["O", 0.9839, 0.9722, 0.9179], ["O", 0.3179, 0.5468, 0.7334], ["O", 0.2789, 0.2825, 0.7453], ["O", 0.1294, 0.4009, 0.6856], ["O", 0.4742, 0.4756, 0.8807], ["O", 0.9977, 0.49, 0.945], ["O", 0.5241, 0.0172, 0.4728], ["O", 0.7501, 0.5691, 0.7319], ["O", 0.0006, 0.964, 0.5603], ["O", 0.7027, 0.4102, 0.6645], ["Ga", 0.6112, 0.5015, 0.7016], ["O", 0.6255, 0.6234, 0.9795], ["O", 0.4219, 0.7626, 0.7712], ["Ti", 0.94, 0.051, 0.7931], ["O", 0.4976, 0.7775, 0.5135], ["O", 0.0612, 0.4355, 0.6099], ["O", 0.5176, 0.8155, 0.9465], ["O", 0.2355, 0.0687, 0.7875], ["O", 0.0371, 0.0258, 0.4774], ["O", 0.2596, 0.5872, 0.63], ["O", 0.2115, 0.0988, 0.5569], ["O", 0.9183, 0.2548, 0.6437], ["O", 0.3838, 0.3749, 0.4425], ["O", 0.2404, 0.9365, 0.9559], ["Ga", 0.4142, 0.6403, 0.6426], ["Ga", 0.6003, 0.0978, 0.6887], ["Ti", 0.5998, 0.6512, 0.5038], ["O", 0.2311, 0.5635, 0.9508], ["Ti", 0.4247, 0.5947, 0.771], ["Ti", 0.5308, 0.1251, 0.8448], ["O", 0.6537, 0.8044, 0.7671], ["O", 0.9022, 0.2753, 0.9754], ["O", 0.1999, 0.8624, 0.579], ["O", 0.4441, 0.2155, 0.5188], ["Ga", 0.9951, 0.0164, 0.6918], ["O", 0.4283, 0.9378, 0.7341], ["Ga", 0.8477, 0.9051, 0.9313], ["O", 0.5485, 0.7764, 0.8558], ["O", 0.5355, 0.9981, 0.8139], ["O", 0.6476, 0.0916, 0.5482], ["Ti", 0.9049, 0.3741, 0.9321]]}, "definitions": "The barrier for holes is the channel's valence edge less the insulator's, and that for electrons is the insulator's conduction edge less the channel's. By our own rule, the glass's valence edge passes over one filled level for every 20 anions, which in oxides usually puts it 0.2 to 0.7 eV under the highest, and with nitrogen can put it further. Its conduction edge passes over up to as many empty levels that are spread over fewer than ten atoms.", "run_times": ["r²SCAN and HSE06 on the channel's crystal in our DFT code (8 atoms): 44 s on 16 vCPUs (Intel Xeon).", "melt, quench and vibrations of the glass with PET-MAD, 6 runs (114 atoms): 1,312 to 3,942 s each on 4 vCPUs (AMD EPYC, Intel Xeon).", "r²SCAN relaxation of the glass in our DFT code, 6 runs (114 atoms): 257 to 960 s each on 16 vCPUs (AMD EPYC, Intel Xeon).", "levels of the glass in our DFT code, once with HSE06 and twice with dielectric-dependent PBE0, 6 runs (114 atoms): 387 to 901 s each on 16 vCPUs (AMD EPYC, Intel Xeon).", "melt and quench of the insulator on the channel with PET-MAD, 10 runs (247 atoms): 592 to 2,670 s each on 16 vCPUs (AMD EPYC, Intel Xeon).", "r²SCAN relaxation of the stack in our DFT code, 10 runs (247 atoms): 220 to 1,071 s each on 16 vCPUs (AMD EPYC, Intel Xeon)."]}